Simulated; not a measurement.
{"formula": "CdZnSe2", "space_group": "I-42d", "property": "point defect", "of": {"defect": "interstitial H"}, "method": {"name": "r²SCAN+rVV10 supercell at one k-point, searched from several starting structures in PBEsol, corrected for its size, and set against HSE06's band edges", "program": "VASP 6.6.1, with our DFT code for the band edges and the permittivity, and pydefect 0.10.1 for the correction", "known_error": "Hydrogen's levels were 0.07 eV from measured ones on average in eight semiconductors; formation energies were 0.5 eV off for Schottky and Frenkel pairs, nearly all in halides, and a like calculation of neutral oxygen vacancies was 0.8 eV off."}, "notes": ["Charges from +1 to −1 were calculated, in a supercell of 48 atoms whose images lie 11.0 Å apart. There, at one mean-value k-point, away from Γ, VASP relaxed ten defect structures with PBEsol, and then, with r²SCAN+rVV10, the best at each charge that the defect held. A relaxation stops, often at its first step in the second functional, once it is predicted to gain under 4 meV more in the first or 8 meV in the second, and that gain is counted. One that runs out of steps may have up to 50 meV left. The size correction (after Kumagai and Oba) uses a static permittivity of 9.7.", "H₂ is taken as no richer than at 1000 K and 1 bar, and all else is at 0 K.", "Only its likeliest places were calculated, so a lower one may have been missed. Only the nearest neighbours are listed, so longer bonds may be left out.", "The remaining notes are on the crystal's structure and ground state.", "The gap in r²SCAN+rVV10 is typically 20 to 30% too narrow, by our tests."], "values": {"host_band_gap_eV": 1.9, "stable_charges": [1, -1], "transition_levels": [{"charges": "+1/-1", "above_valence_band_eV": 1.51, "below_conduction_band_eV": 0.39}], "formation_energy_with_fermi_level_at_valence_band_top_eV": {"+1": 0.75, "-1": 3.78}, "formation_energy_with_fermi_level_in_mid_gap_eV": 1.7, "growth_for_these_energies": {"favours_the_defect": "most", "chemical_potentials_from_elements_at_0_K_eV": {"H": -0.71}, "in_equilibrium_with": ["H₂ gas at 1000 K and 1 bar"]}}, "structure": {"cell": {"a": 5.895, "c": 11.604}, "sites": [["Cd", "4a", 0, 0, 0], ["Zn", "4b", 0, 0, 0.5], ["Se", "8d", 0.278, 0.25, 0.125]], "relaxed_in": "r²SCAN+rVV10", "starting_structure": "a calculated one from the Alexandria database"}, "ground_state": {"method": "r²SCAN+rVV10", "program": "our DFT code", "energy_above_hull_meV_per_atom": 4, "magnetic_order": "none"}, "notes_on_the_results": {"notes": ["Aligned by the mean electrostatic potential, HSE06's valence-band top lies 0.30 eV below r²SCAN+rVV10's, and its conduction-band bottom 0.25 eV above r²SCAN+rVV10's, whose gap is 1.35 eV with the supercell's settings. Unless it is said below, a deep level stays put while those edges move, so its depth changes by that edge's shift.", "The level (+1/−1) takes more than one electron at once (negative U), and there the charge 0 lies 0.37 eV higher by a hydrogen-like estimate.", "At a charge of +1, it has 1 Se at 1.48 Å. At a charge of −1, it has 1 Zn at 1.69 Å and 2 Cd at 2.19 to 2.28 Å, and one Zn atom has moved 0.9 Å towards it."]}, "run_times": {"this_property": ["Our DFT code, r²SCAN single point, 2 runs (8 atoms): 6 s (75 k-points) and 8 s (200 k-points) on 4 vCPUs (AMD EPYC).", "Our DFT code, r²SCAN single point with band energies, 3 runs (8 atoms): from 6 s (75 k-points, bands at 3 k-points) to 10 s (5×5×5 k-mesh, bands at 4 k-points) on 4 vCPUs (AMD EPYC), summing to 26 s.", "Our DFT code, HSE06 single point (8 atoms, 75 k-points): 26 s on 16 vCPUs (AMD EPYC).", "Our DFT code, r²SCAN DFPT Γ-point phonons, permittivity and Born charges with their ground state (8 atoms, 147 k-points, further k-points of its own for the field's response): 54 s on 16 vCPUs (AMD EPYC).", "pydefect, finite-size charge corrections, 13 runs: 2 to 3 s each on 4 vCPUs (AMD EPYC), summing to 28 s.", "Its runs, timed or not, include those on the perfect crystal, and any on an element, but not those behind its hull of competing phases."]}}